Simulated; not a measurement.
{"formula": "NaLaMgTeO6", "space_group": "P2_1/m", "property": "Seebeck coefficient against doping and temperature", "of": {"carriers": "electrons"}, "method": {"name": "Boltzmann equation at a constant relaxation time, on r²SCAN's bands with spin–orbit coupling", "program": "The DFT code and BoltzTraP2 26.3.1", "known_error": "In our only tests with gaps over 1 eV in r²SCAN, on three oxides and TiCoSb, whose gaps reach 2.2 eV, it fell short of all 14 measured coefficients, typically by a third."}, "notes": ["BoltzTraP2 interpolated the bands from 249 k-points that symmetry leaves distinct, and misses further points near the edges by about 1 meV.", "Each mass is that of one parabolic band with as many electrons and the same conductivity or Seebeck coefficient.", "The values without an axis are for grains of all orientations side by side. In so low a symmetry the axes are the conductivity's principal ones, which are found anew at each doping and temperature.", "While one sign of carrier conducts, the coefficient depends on how the relaxation time changes with energy, and not on its length. The second set of values has scattering in proportion to the density of states, which in doped crystals missed measurements by more, nearly always falling short, and sometimes had the wrong sign.", "The highest power factor is sought among the dopings of 10¹⁷ to 10²¹ per cm³ that give the coefficient the carriers' own sign, and leave the Fermi level within 0.5 eV of the gap.", "Doping only moves the Fermi level in the static crystal's bands, which is crude at 10²¹ per cm³. Phonon drag and polarons are left out, and whether the crystal can be so doped or so heated isn't calculated.", "The remaining notes are on the crystal's structure and ground state.", "The gap in r²SCAN is typically 20 to 30% too narrow, by our tests."], "caution": "Some of these results are doubtful; see the notes after them.", "values": {"net_doping_per_cm3": [1e+18, 1e+19, 1e+20, 1e+21], "seebeck_coefficient_microvolt_per_K": {"300 K": [-412, -221, -74, null], "600 K": [-504, -308, -133, null], "900 K": [-558, -361, -176, null]}, "seebeck_coefficient_with_scattering_by_density_of_states_microvolt_per_K": {"300 K": [-361, -175, -45, null], "600 K": [-451, -257, -89, null], "900 K": [-502, -306, -125, null]}, "seebeck_coefficient_by_axis_microvolt_per_K": {"best conducting": {"300 K": [-413, -222, -74, null], "600 K": [-505, -309, -134, null], "900 K": [-560, -364, -179, null]}, "second": {"300 K": [-412, -221, -73, null], "600 K": [-503, -307, -132, null], "900 K": [-558, -361, -177, null]}, "third": {"300 K": [-412, -221, -73, null], "600 K": [-504, -308, -131, null], "900 K": [-556, -359, -172, null]}}, "conductivity_over_relaxation_time_1e18_per_ohm_m_s": {"300 K": [0.051, 0.51, 4.8, null], "600 K": [0.049, 0.48, 4.6, null], "900 K": [0.046, 0.46, 4.4, null]}, "conductivity_over_relaxation_time_by_axis_1e18_per_ohm_m_s": {"best conducting": {"300 K": [0.059, 0.59, 5.5, null], "600 K": [0.056, 0.56, 5.3, null], "900 K": [0.053, 0.53, 5.1, null]}, "second": {"300 K": [0.048, 0.48, 4.5, null], "600 K": [0.046, 0.45, 4.3, null], "900 K": [0.043, 0.43, 4.1, null]}, "third": {"300 K": [0.047, 0.46, 4.3, null], "600 K": [0.044, 0.44, 4.1, null], "900 K": [0.041, 0.41, 3.9, null]}}, "fermi_level_above_the_conduction_band_bottom_eV": {"300 K": [-0.06, 0.01, 0.14, null], "600 K": [-0.17, -0.05, 0.12, null], "900 K": [-0.31, -0.13, 0.09, null]}, "conductivity_mass_in_electron_masses": {"300 K": [0.55, 0.55, 0.59, null], "600 K": [0.58, 0.58, 0.61, null], "900 K": [0.61, 0.62, 0.65, null]}, "seebeck_mass_in_electron_masses": {"300 K": [0.53, 0.53, 0.55, null], "600 K": [0.54, 0.54, 0.55, null], "900 K": [0.55, 0.55, 0.56, null]}, "highest_power_factor_over_relaxation_time_1e10_W_per_m_K2_s": {"300 K": 3.0, "600 K": 8.1, "900 K": 14}, "doping_at_that_power_factor_per_cm3": {"300 K": 4e+19, "600 K": 9e+19, "900 K": 2e+20}, "seebeck_coefficient_at_that_power_factor_microvolt_per_K": {"300 K": -130, "600 K": -138, "900 K": -144}, "gap_of_these_bands_eV": 3.66}, "structure": {"cell": {"a": 5.569, "b": 5.542, "c": 7.86, "beta": 90.29}, "sites": [["Na", "2e", 0.2364, 0.25, 0.4993], ["La", "2e", 0.2451, 0.25, 0.0012], ["Mg", "2e", 0.7484, 0.25, 0.2682], ["Te", "2e", 0.7445, 0.25, 0.7434], ["O", "2e", 0.6695, 0.25, 0.5132], ["O", "2e", 0.8069, 0.25, 0.9931], ["O", "4f", 0.0162, 0.5051, 0.2662], ["O", "4f", 0.4951, 0.509, 0.2008]], "relaxed_in": "r²SCAN", "starting_structure": "a calculated one from the Materials Project"}, "ground_state": {"method": "r²SCAN", "program": "dft", "energy_above_hull_meV_per_atom": 0, "magnetic_order": "none"}, "notes_on_the_results": {"notes": ["The bands have a gap of 3.66 eV, against a gap of 3.65 eV without spin–orbit coupling. r²SCAN puts empty f bands too low and filled ones too high, so these results would be unreliable if the narrow f bands of La lay near a band edge, which this calculation doesn't tell.", "Within 0.3 eV of their bottom, the conduction bands have minima at Γ (one valley).", "A null Seebeck coefficient at one doping is where the Fermi level would lie over 0.5 eV beyond the gap, which wasn't calculated."]}, "run_times": {"this_property": ["r²SCAN+SOC single point with band energies, 3 runs (20 atoms, 36 k-points): from 25 s (bands at 48 k-points) to 71 s (bands at 183 k-points) on 16 vCPUs (AMD EPYC), summing to 2.0 min.", "BoltzTraP2, band interpolation and Boltzmann transport (20 atoms, 14 bands, 249 irreducible k-points): 9 s on 4 vCPUs (AMD EPYC).", "BoltzTraP2, band interpolation and search for valleys (20 atoms, 14 bands, 249 irreducible k-points): 4 s on 4 vCPUs (AMD EPYC).", "Together these used 33 vCPU-minutes."]}}